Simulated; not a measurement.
{"material": "amorphous Hf₄₈Nb₃₁Zr₂₁ oxide", "family": "optical oxide films and glasses", "design": {"base": "Hf", "second": "Zr", "second_percent": 21, "third": "Nb", "third_percent": 31, "fourth": null, "fourth_percent": 0}, "nominal_atomic_percent": {"Hf": 15.21, "Nb": 9.83, "O": 68.3, "Zr": 6.66}, "method": "One cell of this glass, which learned potentials quenched from the melt and DFT then relaxed. One cell's values scatter about the glass's. Springs kept the hot anions from pairing. So fast a quench leaves more disorder than a real glass has, and the composition may really crystallise or unmix. VASP then calculated the cells in r²SCAN+rVV10 at one k-point, without spin. A cell counts as relaxed if no force is over 0.15 eV/Å. A learned potential proposes how the ions follow a strain or a field, and directions in which it slides are pinned. That can leave one cell's modulus a fifth too high. The moduli are Voigt's averages, an upper bound. Neighbours are counted within 1.32 times the cation's usual distance to its three nearest anions, and their means are over the cations. The mean bond length averages each kind of bond's median. The formation energy is from the elements' crystals and molecules, whose runs had their own cutoff and k-meshes, with no correction. The electrons' responses are plain r²SCAN's. The spectrum is of independent electrons on a finer mesh, with the empty bands raised by HSE06's shift. Tauc's line is fitted where α is 30,000 to 200,000 per cm, and no gap is given where it ends well below the cells' lowest transitions. The index is at 633 nm, from ε∞ in a finite field, with that spectrum's dispersion.", "check_against_measurements": {"summary": "Against measurements on dense films and bulk glasses of oxides and oxynitrides, this method's mean error, and its root-mean-square error in a change, were: density 1% low and 5% (45 cases); Young's modulus 18% low and 21% (29 cases); index 1% high and 3% (34 cases); dielectric constant κ 3% low and 37% (76 cases); Tauc gap 13% low and 23% (31 cases, and 1 with no value). Over amorphous materials of all sorts, they were 1% high and 2% for 50 bond lengths, and 1% high and 13% for 53 coordination numbers. No formation energy or thermal conductivity was compared.", "properties": {"density": {"bar": "met", "least_change_taken_as_resolved": "12%"}, "Young's modulus": {"bar": "missed, with an error in a change of 21% (23% among films), against a bar of 11% and 64% for predicting no change", "least_change_taken_as_resolved": "26%"}, "refractive index": {"bar": "missed, with an error in a change of 4.1% among films, against a bar of 3.5% and 19% for predicting no change", "least_change_taken_as_resolved": "7%"}, "dielectric constant κ": {"bar": "missed, with an error in a change of 37% (45% among films), against a bar of 15% and 90% for predicting no change", "least_change_taken_as_resolved": "57%"}, "Tauc gap": {"bar": "missed, with an error in a change of 23%, against a bar of 9% and 39% for predicting no change", "least_change_taken_as_resolved": "26%"}, "mean bond length": {"bar": "missed, with an error in a change of 2.7% among films, against a bar of 2% and 22% for predicting no change", "least_change_taken_as_resolved": "4%"}, "mean coordination number": {"bar": "missed, with an error in a change of 13% (15% among films), against a bar of 10% and 69% for predicting no change", "least_change_taken_as_resolved": "17%"}}}, "atoms_in_the_cell": {"Hf": 15, "Nb": 10, "O": 67, "Zr": 6}, "density_g_per_cm3": 7.051, "youngs_modulus_gpa": 132.197, "mean_coordination": 6.419, "mean_bond_length_angstrom": 2.085, "formation_energy_ev_per_atom": -3.43, "static_dielectric_constant": 22.892, "refractive_index": 2.176, "tauc_gap_ev": 4.455, "bulk_modulus_gpa": 114.025, "shear_modulus_gpa": 50.582, "electronic_dielectric_constant": 4.55, "hse06_gap_between_levels_at_gamma_ev": 4.318, "failures": [], "structure_from_the_learned_potential": {"cubic_cell_side_angstrom": 10.74, "positions_angstrom": {"Hf": [[9.165, 7.325, 4.483], [2.684, 6.294, 10.272], [4.682, 3.671, 0.145], [5.906, 7.76, 6.425], [5.854, 6.508, 9.323], [8.922, 9.832, 6.812], [1.046, 5.65, 3.36], [8.011, 5.174, 6.763], [6.069, 0.737, 8.579], [4.228, 4.759, 4.158], [1.912, 2.124, 4.462], [0.125, 6.885, 8.475], [10.252, 2.036, 6.416], [9.094, 3.71, 3.393], [6.934, 9.584, 3.531]], "Nb": [[6.983, 2.326, 5.438], [10.437, 0.413, 3.014], [8.174, 8.865, 9.775], [2.85, 6.439, 6.663], [4.565, 0.063, 5.728], [3.965, 7.816, 3.356], [0.487, 8.093, 1.152], [2.158, 0.982, 0.803], [8.499, 3.501, 9.234], [1.368, 9.375, 5.821]], "O": [[2.488, 8.578, 4.613], [9.199, 3.248, 0.187], [7.611, 1.814, 9.504], [2.666, 4.38, 0.234], [3.014, 6.185, 3.154], [10.624, 5.307, 9.757], [3.487, 4.609, 6.424], [5.679, 3.789, 5.347], [3.819, 1.505, 4.439], [4.347, 6.736, 5.279], [7.033, 7.646, 0.008], [0.491, 10.067, 1.572], [4.025, 0.014, 2.131], [9.921, 5.458, 4.315], [9.69, 6.151, 7.081], [9.802, 3.25, 7.98], [1.305, 7.815, 10.117], [2.894, 8.338, 1.898], [1.412, 2.401, 6.334], [6.043, 5.677, 7.309], [9.612, 8.568, 8.484], [0.05, 7.534, 2.997], [1.059, 2.094, 10.548], [7.294, 2.612, 3.608], [4.313, 7.452, 10.436], [5.003, 2.509, 9.16], [9.624, 7.95, 0.331], [5.097, 9.103, 4.721], [6.986, 7.865, 8.226], [10.671, 0.105, 6.882], [2.831, 10.556, 6.387], [6.16, 0.647, 4.528], [5.47, 9.943, 7.161], [5.524, 8.517, 2.243], [10.231, 8.643, 5.59], [5.389, 6.234, 3.168], [1.587, 6.212, 5.351], [1.445, 1.568, 2.495], [5.618, 10.366, 10.101], [9.373, 1.788, 2.172], [4.397, 4.99, 9.177], [8.607, 3.595, 5.489], [7.785, 5.214, 9.028], [2.266, 3.995, 3.984], [0.084, 4.136, 2.313], [8.053, 5.051, 2.372], [4.648, 3.631, 2.578], [8.509, 10.291, 0.155], [10.421, 2.179, 4.365], [7.112, 3.299, 7.427], [8.297, 1.033, 6.228], [6.763, 0.256, 2.097], [2.015, 5.917, 8.386], [1.259, 6.183, 1.225], [0.952, 0.021, 4.419], [1.476, 8.074, 7.227], [7.951, 7.872, 2.985], [7.466, 6.513, 5.405], [6.23, 2.473, 0.942], [2.712, 10.243, 10.536], [5.935, 5.3, 0.37], [8.978, 10.215, 3.569], [5.309, 1.643, 6.742], [3.673, 2.023, 0.819], [7.594, 8.992, 5.507], [7.785, 10.295, 8.416], [4.302, 7.45, 7.68]], "Zr": [[6.832, 6.449, 1.832], [0.565, 4.042, 0.37], [5.022, 3.82, 7.501], [4.365, 9.409, 0.618], [7.907, 1.385, 0.816], [5.171, 1.616, 2.597]]}}, "structure_relaxed_by_dft": {"cubic_cell_side_angstrom": 10.716, "positions_angstrom": {"Hf": [[9.16, 7.319, 4.489], [2.688, 6.246, 10.217], [4.668, 3.658, 0.141], [5.91, 7.733, 6.402], [5.847, 6.497, 9.294], [8.912, 9.809, 6.806], [1.042, 5.62, 3.354], [8.003, 5.159, 6.738], [6.067, 0.735, 8.557], [4.224, 4.749, 4.145], [1.906, 2.113, 4.46], [0.127, 6.875, 8.463], [10.222, 2.054, 6.408], [9.073, 3.697, 3.382], [6.923, 9.562, 3.521]], "Nb": [[6.965, 2.304, 5.421], [10.424, 0.412, 3.004], [8.171, 8.85, 9.765], [2.832, 6.46, 6.626], [4.555, 0.052, 5.719], [3.952, 7.797, 3.352], [0.518, 8.067, 1.156], [2.148, 0.949, 0.804], [8.455, 3.506, 9.211], [1.368, 9.404, 5.863]], "O": [[2.531, 8.571, 4.686], [9.185, 3.232, 0.177], [7.596, 1.804, 9.495], [2.655, 4.347, 0.226], [3.001, 6.167, 3.149], [10.592, 5.306, 9.733], [3.474, 4.625, 6.398], [5.67, 3.78, 5.334], [3.82, 1.485, 4.419], [4.35, 6.718, 5.258], [7.016, 7.632, 0.008], [0.502, 10.056, 1.55], [3.963, 10.711, 2.111], [9.885, 5.441, 4.3], [9.652, 6.196, 7.039], [9.758, 3.299, 7.944], [1.323, 7.781, 10.09], [2.838, 8.32, 1.916], [1.4, 2.424, 6.331], [6.031, 5.665, 7.281], [9.609, 8.566, 8.473], [0.06, 7.523, 2.995], [1.06, 2.073, 10.529], [7.275, 2.599, 3.591], [4.293, 7.429, 10.42], [5.001, 2.506, 9.133], [9.619, 7.937, 0.327], [5.107, 9.074, 4.705], [6.994, 7.845, 8.195], [10.661, 0.116, 6.874], [2.82, 10.604, 6.422], [6.167, 0.627, 4.545], [5.468, 9.912, 7.142], [5.496, 8.503, 2.235], [10.234, 8.644, 5.584], [5.369, 6.226, 3.149], [1.552, 6.202, 5.336], [1.447, 1.573, 2.495], [5.61, 10.346, 10.08], [9.357, 1.788, 2.178], [4.372, 4.994, 9.157], [8.6, 3.567, 5.48], [7.751, 5.226, 9.018], [2.266, 3.983, 3.983], [0.092, 4.102, 2.318], [8.045, 5.023, 2.332], [4.629, 3.627, 2.559], [8.479, 10.266, 0.184], [10.403, 2.152, 4.361], [7.093, 3.293, 7.424], [8.276, 1.025, 6.233], [6.719, 0.259, 2.098], [2.003, 5.887, 8.339], [1.251, 6.149, 1.22], [0.962, 0.006, 4.408], [1.481, 8.063, 7.231], [7.933, 7.847, 2.989], [7.442, 6.481, 5.376], [6.208, 2.469, 0.932], [2.7, 10.199, 10.491], [5.915, 5.285, 0.366], [8.959, 10.188, 3.563], [5.298, 1.636, 6.721], [3.664, 2.01, 0.819], [7.598, 8.954, 5.497], [7.779, 10.276, 8.41], [4.303, 7.434, 7.671]], "Zr": [[6.824, 6.435, 1.818], [0.556, 4.023, 0.371], [4.997, 3.821, 7.478], [4.344, 9.366, 0.593], [7.884, 1.389, 0.822], [5.116, 1.601, 2.561]]}}, "run_times": ["melt and quench on the learned potential PET-MAD-S 1.6 (with VASP's single points, to correct its pressure), 6 runs (98 to 104 atoms): 4,471 to 5,187 s each on 4 vCPUs (Intel Xeon).", "r²SCAN+rVV10 relaxation in VASP, 6 runs (98 to 104 atoms): 313 to 1,736 s each on 16 vCPUs (AMD EPYC, Intel Xeon).", "r²SCAN response to a field in VASP, 4 runs (98 to 104 atoms): 1,370 to 3,423 s each on 16 vCPUs (AMD EPYC, Intel Xeon).", "r²SCAN+rVV10 force constants in VASP, 4 runs (98 to 104 atoms): 795 to 1,154 s each on 16 vCPUs (AMD EPYC).", "r²SCAN+rVV10 elastic constants in VASP, 6 runs (98 to 104 atoms): 906 to 1,462 s each on 16 vCPUs (AMD EPYC, Intel Xeon).", "HSE06 levels in VASP, 4 runs (98 to 104 atoms): 225 to 342 s each on 16 vCPUs (AMD EPYC, Intel Xeon).", "r²SCAN optical spectrum in VASP, 4 runs (98 to 104 atoms): 701 to 818 s each on 16 vCPUs (AMD EPYC, Intel Xeon)."]}